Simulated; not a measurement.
{"formula": "Cs3MnO3", "space_group": "P-1", "property": "infrared spectrum", "method": {"name": "PBEsol+U (U = 3.9 eV on Mn), from the harmonic vibrations at Γ and the Born charges", "program": "dft", "known_error": "In our tests of r²SCAN on 200 measured infrared and Raman lines of 41 crystals, half of the frequencies were within 1.6% and nine in ten within 7%, soft ones worst, but no intensity was compared with a measurement; none of those tests was in PBEsol+U."}, "notes": ["By symmetry, the optical modes are 21Ag, seen in Raman spectra alone; and 18Au, seen in infrared spectra alone.", "The lines are at their harmonic, transverse frequencies. Stability away from Γ wasn't calculated. Only some are described one by one, mostly the strongest. Intensities are areas, averaged over directions and for a mole of the formula as it's written. A relative one has the largest as 100, and is null where symmetry forbids the line. Only the main shares of the kinetic energy are given. A line with no motion named may still stretch bonds.", "The remaining notes are on the crystal's structure and ground state.", "r²SCAN can choose the wrong magnetic order, or give one to a crystal that really has none."], "caution": "Some of these results are doubtful; see the notes after them.", "values": {"infrared_active_lines": 18, "strongest_line_cm-1": 483, "its_intensity_km_per_mol": 1064, "total_intensity_km_per_mol": 3297, "highest_polar_longitudinal_frequency_cm-1": 599, "lines": [{"frequency_cm-1": 32, "symmetry": "Au", "relative_intensity": 0, "raman_active": false, "kinetic_energy": "Cs 97%"}, {"frequency_cm-1": 111, "symmetry": "Au", "relative_intensity": 12, "raman_active": false, "kinetic_energy": "Cs 39%, Mn 36%, O 25%", "motion": "shifts Mn₂O₆ groups"}, {"frequency_cm-1": 116, "symmetry": "Au", "relative_intensity": 14, "raman_active": false, "kinetic_energy": "Cs 40%, Mn 33%, O 27%", "motion": "shifts Mn₂O₆ groups"}, {"frequency_cm-1": 128, "symmetry": "Au", "relative_intensity": 20, "raman_active": false, "kinetic_energy": "O 40%, Mn 32%, Cs 28%", "motion": "shifts Mn₂O₆ groups"}, {"frequency_cm-1": 235, "symmetry": "Au", "relative_intensity": 20, "raman_active": false, "kinetic_energy": "O 87%", "motion": "bends Mn₂O₆ groups"}, {"frequency_cm-1": 284, "symmetry": "Au", "relative_intensity": 9, "raman_active": false, "kinetic_energy": "O 82%, Mn 17%", "motion": "bends Mn₂O₆ groups"}, {"frequency_cm-1": 453, "symmetry": "Au", "relative_intensity": 29, "raman_active": false, "kinetic_energy": "O 81%, Mn 19%", "motion": "stretches Mn–O"}, {"frequency_cm-1": 483, "symmetry": "Au", "relative_intensity": 100, "raman_active": false, "kinetic_energy": "O 68%, Mn 32%", "motion": "stretches Mn–O"}, {"frequency_cm-1": 531, "symmetry": "Au", "relative_intensity": 82, "raman_active": false, "kinetic_energy": "O 65%, Mn 35%", "motion": "stretches Mn–O antisymmetrically"}, {"frequency_cm-1": 585, "symmetry": "Ag", "relative_intensity": null, "raman_active": true, "kinetic_energy": "O 86%", "motion": "stretches Mn–O symmetrically"}], "all_absorbing_lines_cm-1": [32, 55, 57, 71, 83, 88, 111, 116, 128, 159, 181, 235, 284, 295, 453, 483, 531, 555], "their_relative_intensities": [0, 1, 0, 1, 2, 3, 12, 14, 20, 1, 1, 20, 9, 7, 29, 100, 82, 8]}, "structure": {"cell": {"a": 6.959, "b": 7.392, "c": 7.363, "alpha": 77.99, "beta": 63.38, "gamma": 89.33}, "sites": [["Cs", "2i", 0.0094, 0.1594, 0.1445], ["Cs", "2i", 0.4304, 0.9548, 0.292], ["Cs", "2i", 0.4618, 0.5337, 0.7487], ["Mn", "2i", 0.0061, 0.6469, 0.3401], ["O", "2i", 0.1391, 0.6004, 0.5259], ["O", "2i", 0.2208, 0.2299, 0.676], ["O", "2i", 0.2383, 0.7736, 0.097]], "relaxed_in": "r²SCAN", "starting_structure": "a calculated one from the Open Quantum Materials Database"}, "ground_state": {"method": "r²SCAN", "program": "dft", "energy_above_hull_meV_per_atom": 0, "magnetic_order": "antiferromagnetic"}, "notes_on_the_results": {"notes": ["Perturbation theory here doesn't take r²SCAN with spin, so the crystal was relaxed again in PBEsol+U, with a U of 3.9 eV on Mn. These results are for that crystal, and the structure that is given is the one from which it began. The new cell is 2.3% smaller, and its gap on the k-mesh is 1.86 eV.", "The second strongest line, at 531 cm⁻¹, is 82% as strong as the strongest, so a small error could make them change places.", "The Born charges, as means over directions and each element's atoms, are 1.39 for Cs, 2.27 for Mn and −2.15 for O.", "The remaining notes are on the crystal's structure and ground state.", "Without a U, the gap in r²SCAN of a compound with moments on an open d shell can be several times too narrow."]}, "run_times": {"this_property": ["PBEsol+U single point, 4 runs (14 atoms, spin-polarised): from 36 s (3×3×3 k-mesh, light settings) to 62 s (36 k-points) on 4 vCPUs (Intel Xeon), summing to 3.3 min.", "PBEsol+U single point (14 atoms, 150 k-points, spin-polarised): 72 s on 16 vCPUs (Intel Xeon).", "PBEsol+U search for the lowest filling of the orbitals, 2 runs (14 atoms, 8 k-points, spin-polarised, light settings): 6 to 12 s each on 4 vCPUs.", "PBEsol+U relaxation (14 atoms, 36 k-points, spin-polarised, 7 steps): 1.9 min on 16 vCPUs (AMD EPYC).", "PBEsol+U single point with band energies, 2 runs (14 atoms, 150 k-points, spin-polarised): 78 s (bands at 38 k-points) and 99 s (bands at 125 k-points) on 16 vCPUs.", "PBEsol+U DFPT Γ-point phonons, permittivity and Born charges with their ground state (14 atoms, 48 k-points, 4×4×4 k-mesh for the field's response in a reduced basis, spin-polarised): 39 min on 16 vCPUs (Intel Xeon).", "Together these used 12 vCPU-hours."]}}